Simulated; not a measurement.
{"formula": "Y3Fe", "space_group": "Cmcm", "property": "electric field gradients and quadrupole couplings", "method": {"name": "r²SCAN", "program": "dft", "known_error": "In our tests on 74 crystals, none a known magnet or with a U, 83 quadrupole couplings lay typically 10% from the measured ones, but small ones can be far off, and in four salts with nearly degenerate d orbitals Fe's Mössbauer splittings were mostly 1.6 to 3 times too large."}, "notes": ["The gradients are for atoms at rest. Vzz is the tensor's principal value of largest size. A site's number counts its element's sites in the structure's order.", "The gradients are those of the magnetic state, whose order, uneven filling of the orbitals or slight distortion can give a site a gradient or an asymmetry that the structure's symmetry forbids. Where it makes a site's atoms differ, the largest is given.", "The remaining notes are on the crystal's structure and ground state.", "r²SCAN puts the magnetic metals Cr, Fe and Co too low in energy beside many of their compounds, so one that has been made can seem unstable, most of all where that element is among its competing phases.", "r²SCAN can give a metal moments that are too large, or that the real one lacks, and can choose the wrong order."], "caution": "Some of these results are doubtful; see the notes after them.", "structure": {"cell": {"a": 3.831, "b": 12.4, "c": 9.181}, "sites": [["Y", "4c", 0, 0.0696, 0.25], ["Y", "8f", 0, 0.3567, 0.0621], ["Fe", "4c", 0, 0.7415, 0.25]], "relaxed_in": "r²SCAN", "starting_structure": "a calculated one from the Alexandria database"}, "values": {"sites": {"Y1": {"Vzz_1e21_V_per_m2": 3.59, "asymmetry": 0.64}, "Y2": {"Vzz_1e21_V_per_m2": 2.34, "asymmetry": 0.74}, "Fe": {"Vzz_1e21_V_per_m2": 1.49, "asymmetry": 0.05, "Vzz_axis": "along c"}}}, "ground_state": {"method": "r²SCAN", "program": "dft", "energy_above_hull_meV_per_atom": 103, "magnetic_order": "antiferromagnetic"}, "notes_on_the_results": {"notes": ["By Löwdin's projections, Fe's d orbitals hold 6.82 electrons, and dxy + dx²−y² − (dxz + dyz)/2 − dz² is +0.10, with z along the axis of Vzz. These counts move charge from anions to cations, so they compare only between sites with like neighbours, and to about 0.03 electron. A positive imbalance makes Vzz more positive, but uneven p orbitals, which aren't counted, often outweigh it.", "At Y1 and Y2, a coarser mesh of k-points may change the gradient by up to a quarter, or by 0.04 × 10²¹ V/m² where it is small."]}, "run_times": {"this_property": ["r²SCAN single point with electric field gradients, 2 runs (8 atoms, spin-polarised): 83 s (864 k-points) and 2.9 min (1,764 k-points) on 16 vCPUs (AMD EPYC).", "r²SCAN single point (8 atoms, 432 k-points, spin-polarised): 48 s on 16 vCPUs (AMD EPYC).", "Together these used 81 vCPU-minutes."]}}